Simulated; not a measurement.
{"material": "Cmcm CrB(111) on P2₁3 PtAl(100)", "family": "joints between two conductors", "design": {"substrate": "PtAl", "film": "CrB", "fit": 1}, "method": "One abrupt interface between two stoichiometric slabs in vacuum, at 0 K, with the film strained to the substrate. Indices are on the axes of each space group's standard setting. Each crystal was relaxed beforehand in r²SCAN+rVV10 in VASP. The learned potential PET-MAD ranked its faces and endings, and with D3 chose the arrangement, and but for magnetic metals and some other magnets set the film's thinning and inner displacements and each slab's far face, which DFT holds as they are. r²SCAN+rVV10 in our DFT code (PAW, 480 eV, dipole correction) relaxed up to 6 Å on each side of the interface, and the same atoms of each slab alone, for up to three pairs of endings. The values are those of the pair with the highest work of separation less the cost of its two cuts, which is the potential's less what the bare slabs gain in DFT.", "check_against_measurements": {"summary": "The works were compared with published values for 30 pairs. The 6 pairs of solid elements, whose values rest on estimated surface energies, were 0.27 J/m² off (root mean square), but the 24 of a metal on a carbide, nitride or boride, mostly measured as liquid drops and then raised by 28% (the median by which the solid metals' calculated surface energies exceed their liquids' measured surface tensions), were 1.3 J/m² too high on average, and their differences hardly beat predicting none (1.15 against 1.26 J/m²). The work functions of 41 faces, nearly all of elements, were 0.31 eV off, and 0.11 eV too low on average. Works between other compounds, and the distance, are unchecked. About a fifth of the library was added after this comparison: most of its magnets, ordered alloys and semimetals, every crystal of over 24 atoms, and those with Pr, Nd or a noble gas.", "properties": {"work of separation": {"bar": "missed, with an error in a change of 1.18 J/m², against a bar of 0.45 and 1.44 for predicting no change", "least_change_taken_as_resolved": "1.45 J/m²"}, "contact potential": {"bar": "missed, with an error in a change of 0.41 eV, against a bar of 0.30 and 0.82 for predicting no change", "least_change_taken_as_resolved": "0.45 eV"}}}, "warnings": ["Nothing tests how far the two crystals would react in time, or whether this interface could be grown. Other faces, endings or oxygen contents can give very different values."], "substrate": {"formula": "PtAl", "space_group": "P2_13", "lattice_lengths_A": [4.869, 4.869, 4.869], "face": "(100)", "cells_in_the_ending": 1, "outer_planes_before_relaxing": "PtAl, PtAl at 0.9 Å, PtAl at 2.4 Å", "on_the_relaxed_bare_face": "each element's outermost atom lies at a depth of 0.0 Å for Al and 0.0 Å for Pt", "bare_work_function_eV": 4.56}, "film": {"formula": "CrB", "space_group": "Cmcm", "lattice_lengths_A": [2.905, 7.79, 2.899], "face": "(111)", "cells_in_the_ending": 1, "outer_planes_before_relaxing": "CrB, CrB at 0.7 Å, CrB at 2.1 Å, CrB at 2.6 Å", "on_the_relaxed_bare_face": "each element's outermost atom lies at a depth of 0.0 Å for B and 0.4 Å for Cr", "note": "The lattice lengths are the unstrained crystal's, and the bare levels the strained film's.", "bare_work_function_eV": 5.14}, "fit": "6 cells of CrB(111) on 4 of PtAl(100), with [11-2] along [010], in 94.8 Å² and 224 atoms; the film is strained by −0.4% and −4.0% in the plane and +1.1% along its normal", "values": {"work_of_separation_J_per_m2": 2.97, "shortest_distance_across_A": 2.06, "contact_potential_eV": 0.58}, "standard_errors": {}, "definitions": {"work_of_separation_J_per_m2": "The energy to part the interface into two relaxed slabs, with the film still strained.", "shortest_distance_across_A": "The shortest distance between an atom of the substrate and one of the film.", "contact_potential_eV": "The film's work function less the substrate's, on the bare faces that join."}, "search": ["the learned potential PET-MAD, with D3's dispersion, relaxed 32 placings, and has a work of separation of 3.28 J/m² for this one", "PtAl ends, before relaxing and in one cell of its face, in PtAl, PtAl at 0.9 Å, PtAl at 2.4 Å", "CrB ends, before relaxing and in one cell of its face, in CrB, CrB at 0.7 Å, CrB at 2.1 Å, CrB at 2.6 Å"], "other_endings": [], "bonding": "shortest distance across 2.06 Å (B–Pt, the film's atom first); contacts within 1.17 times their covalent radii and 0.7 Å of both atoms' shortest: B–Pt 8.4 per nm² at 2.06–2.54 Å, B–Al 4.2 per nm² at 2.11–2.34 Å, Cr–Al 12.7 per nm² at 2.45–3.04 Å, Cr–Pt 10.5 per nm² at 2.58–3.06 Å", "structure": {"cell_A": [[4.869, 0.0, 0.0], [0.0, 19.477, 0.0], [0.0, 0.0, 36.0]], "symbols": "Pt Al Al Pt Pt Al Al Pt Pt Al Al Pt Pt Al Al Pt Pt Al Al Pt Pt Al Al Pt Pt Al Al Pt Pt Al Al Pt Pt Al Al Pt Pt Al Al Pt Pt Al Al Pt Pt Al Al Pt Pt Al Al Pt Pt Al Al Pt Pt Al Al Pt Pt Al Al Pt Pt Al Al Pt Pt Al Al Pt Pt Al Al Pt Pt Al Al Pt B Cr Cr B B Cr Cr B B Cr Cr B B Cr Cr B B Cr Cr B B Cr Cr B B Cr Cr B B Cr Cr B B Cr Cr B B Cr Cr B B Cr Cr B B Cr Cr B B Cr Cr B B Cr Cr B B Cr Cr B B Cr Cr B B Cr Cr B B Cr Cr B B Cr Cr B B Cr Cr B B Cr Cr B B Cr Cr B B Cr Cr B B Cr Cr B B Cr Cr B B Cr Cr B B Cr Cr B B Cr Cr B B Cr Cr B B Cr Cr B B Cr Cr B B Cr Cr B B Cr Cr B B Cr Cr B B Cr Cr B B Cr Cr B", "substrate_atoms": 80, "positions_from_the_learned_potential_A": [[1.98, 2.85, 6.62], [4.38, 1.97, 6.57], [2.02, 0.45, 7.3], [4.45, 4.41, 7.4], [0.47, 1.95, 8.99], [2.92, 2.9, 8.93], [0.46, 4.39, 9.83], [2.89, 0.46, 9.84], [1.97, 2.9, 11.35], [4.41, 1.98, 11.36], [1.97, 0.47, 12.3], [4.37, 4.37, 12.26], [0.41, 1.9, 13.84], [2.84, 2.85, 13.83], [0.35, 4.35, 14.65], [2.92, 0.45, 14.83], [1.74, 2.97, 16.24], [4.19, 2.06, 16.63], [1.82, 0.57, 17.08], [4.12, 4.64, 17.12], [1.98, 7.72, 6.62], [4.38, 6.84, 6.57], [2.02, 5.32, 7.3], [4.45, 9.28, 7.4], [0.47, 6.82, 8.99], [2.92, 7.77, 8.93], [0.46, 9.26, 9.83], [2.89, 5.33, 9.84], [1.97, 7.77, 11.35], [4.41, 6.85, 11.36], [1.94, 5.31, 12.23], [4.41, 9.29, 12.24], [0.45, 6.8, 13.71], [2.91, 7.77, 13.7], [0.49, 9.29, 14.6], [2.82, 5.29, 14.63], [1.94, 7.75, 16.02], [4.34, 6.88, 16.07], [1.68, 5.46, 16.9], [4.37, 9.18, 16.96], [1.98, 12.59, 6.62], [4.38, 11.71, 6.57], [2.02, 10.19, 7.3], [4.45, 14.15, 7.4], [0.47, 11.69, 8.99], [2.92, 12.64, 8.93], [0.46, 14.13, 9.83], [2.89, 10.2, 9.84], [1.97, 12.64, 11.35], [4.41, 11.71, 11.36], [1.98, 10.22, 12.25], [4.41, 14.14, 12.27], [0.51, 11.73, 13.8], [2.93, 12.67, 13.86], [0.58, 14.13, 14.62], [2.93, 10.26, 14.67], [2.04, 12.51, 16.54], [4.48, 11.61, 16.33], [2.02, 10.0, 17.06], [4.42, 14.07, 16.84], [1.98, 17.46, 6.62], [4.38, 16.58, 6.57], [2.02, 15.06, 7.3], [4.45, 19.02, 7.4], [0.47, 16.55, 8.99], [2.92, 17.51, 8.93], [0.46, 19.0, 9.83], [2.89, 15.07, 9.84], [1.97, 17.5, 11.35], [4.41, 16.58, 11.36], [1.98, 15.08, 12.25], [4.4, 19.01, 12.3], [0.5, 16.59, 13.78], [2.91, 17.53, 13.83], [0.5, 18.96, 14.75], [2.91, 15.1, 14.69], [2.04, 17.44, 16.42], [4.48, 16.53, 16.24], [1.92, 15.02, 17.17], [4.47, 18.88, 17.13], [2.43, 18.17, 29.43], [4.03, 19.44, 29.12], [1.54, 0.64, 28.8], [3.24, 1.89, 28.92], [3.19, 0.7, 27.43], [2.42, 18.17, 27.25], [2.39, 2.61, 26.89], [1.62, 0.62, 26.7], [1.58, 18.85, 25.44], [3.25, 0.64, 25.29], [0.78, 1.3, 24.87], [2.45, 2.57, 24.71], [2.41, 1.32, 23.45], [1.64, 18.82, 23.3], [4.04, 0.0, 22.89], [0.84, 1.27, 22.74], [0.81, 0.02, 21.49], [2.48, 1.28, 21.33], [2.44, 18.19, 20.86], [4.12, 19.43, 20.76], [1.65, 1.97, 19.41], [0.92, 0.01, 19.41], [3.32, 0.72, 19.08], [2.5, 18.25, 18.57], [2.43, 5.19, 29.43], [4.03, 6.46, 29.12], [1.54, 7.13, 28.8], [3.24, 8.38, 28.92], [3.19, 7.19, 27.43], [2.42, 5.18, 27.25], [2.39, 9.1, 26.89], [1.62, 7.11, 26.7], [1.58, 5.87, 25.44], [3.25, 7.14, 25.29], [0.78, 7.79, 24.87], [2.45, 9.06, 24.71], [2.41, 7.81, 23.45], [1.64, 5.84, 23.3], [4.05, 6.49, 22.87], [0.84, 7.76, 22.72], [0.81, 6.51, 21.45], [2.48, 7.77, 21.29], [2.46, 5.19, 20.88], [4.12, 6.46, 20.7], [1.64, 8.47, 19.4], [0.92, 6.47, 19.35], [3.28, 7.14, 18.87], [2.53, 5.11, 18.78], [4.86, 1.94, 29.43], [1.59, 3.21, 29.12], [3.98, 3.88, 28.8], [0.81, 5.13, 28.92], [0.75, 3.95, 27.43], [4.85, 1.93, 27.25], [4.82, 5.86, 26.89], [4.06, 3.87, 26.7], [4.02, 2.62, 25.44], [0.82, 3.89, 25.29], [3.21, 4.54, 24.87], [0.01, 5.82, 24.71], [4.84, 4.57, 23.45], [4.07, 2.59, 23.3], [1.61, 3.25, 22.89], [3.28, 4.52, 22.72], [3.25, 3.27, 21.47], [0.05, 4.53, 21.3], [0.03, 1.96, 20.94], [1.69, 3.2, 20.75], [4.11, 5.2, 19.41], [3.35, 3.18, 19.37], [0.9, 3.86, 18.99], [0.09, 1.91, 18.8], [2.43, 11.68, 29.43], [4.03, 12.95, 29.12], [1.54, 13.62, 28.8], [3.24, 14.87, 28.92], [3.19, 13.69, 27.43], [2.42, 11.67, 27.25], [2.39, 15.59, 26.89], [1.62, 13.6, 26.7], [1.58, 12.36, 25.44], [3.25, 13.63, 25.29], [0.78, 14.28, 24.87], [2.45, 15.55, 24.71], [2.41, 14.31, 23.45], [1.64, 12.33, 23.3], [4.03, 12.99, 22.87], [0.83, 14.26, 22.71], [0.78, 13.01, 21.45], [2.44, 14.28, 21.28], [2.41, 11.68, 20.9], [4.08, 12.94, 20.73], [1.59, 15.0, 19.39], [0.83, 12.99, 19.3], [3.18, 13.63, 19.04], [2.42, 11.65, 18.66], [4.86, 8.43, 29.43], [1.59, 9.7, 29.12], [3.98, 10.38, 28.8], [0.81, 11.62, 28.92], [0.75, 10.44, 27.43], [4.85, 8.43, 27.25], [4.82, 12.35, 26.89], [4.06, 10.36, 26.7], [4.02, 9.12, 25.44], [0.82, 10.38, 25.29], [3.21, 11.04, 24.87], [0.01, 12.31, 24.71], [4.84, 11.06, 23.45], [4.07, 9.09, 23.3], [1.6, 9.73, 22.89], [3.26, 11.01, 22.72], [3.22, 9.76, 21.49], [0.01, 11.03, 21.3], [4.86, 8.43, 20.9], [1.67, 9.69, 20.75], [3.99, 11.73, 19.38], [3.31, 9.74, 19.4], [0.76, 10.41, 19.09], [0.08, 8.39, 18.77], [4.86, 14.92, 29.43], [1.59, 16.2, 29.12], [3.98, 16.87, 28.8], [0.81, 18.12, 28.92], [0.75, 16.93, 27.43], [4.85, 14.92, 27.25], [4.82, 18.84, 26.89], [4.06, 16.85, 26.7], [4.02, 15.61, 25.44], [0.82, 16.87, 25.29], [3.21, 17.53, 24.87], [0.01, 18.8, 24.71], [4.84, 17.55, 23.45], [4.07, 15.58, 23.3], [1.6, 16.23, 22.87], [3.27, 17.5, 22.71], [3.23, 16.26, 21.44], [0.03, 17.52, 21.3], [4.85, 14.95, 20.86], [1.65, 16.22, 20.71], [4.06, 18.23, 19.38], [3.29, 16.26, 19.32], [0.84, 16.94, 18.92], [0.0, 14.98, 18.69]], "relaxed_positions_A": [[1.98, 2.85, 6.62], [4.38, 1.97, 6.57], [2.02, 0.45, 7.3], [4.45, 4.41, 7.4], [0.47, 1.95, 8.99], [2.92, 2.9, 8.93], [0.46, 4.39, 9.83], [2.89, 0.46, 9.84], [1.97, 2.9, 11.35], [4.41, 1.98, 11.36], [1.97, 0.46, 12.3], [4.37, 4.39, 12.24], [0.4, 1.92, 13.83], [2.84, 2.86, 13.81], [0.35, 4.37, 14.65], [2.94, 0.46, 14.8], [1.78, 2.96, 16.22], [4.24, 2.04, 16.55], [1.84, 0.57, 17.07], [4.12, 4.6, 17.11], [1.98, 7.72, 6.62], [4.38, 6.84, 6.57], [2.02, 5.32, 7.3], [4.45, 9.28, 7.4], [0.47, 6.82, 8.99], [2.92, 7.77, 8.93], [0.46, 9.26, 9.83], [2.89, 5.33, 9.84], [1.97, 7.77, 11.35], [4.41, 6.85, 11.36], [1.94, 5.31, 12.23], [4.4, 9.29, 12.24], [0.43, 6.82, 13.73], [2.88, 7.78, 13.72], [0.48, 9.31, 14.61], [2.83, 5.31, 14.63], [1.92, 7.74, 16.05], [4.33, 6.88, 16.11], [1.67, 5.44, 16.9], [4.37, 9.2, 16.99], [1.98, 12.59, 6.62], [4.38, 11.71, 6.57], [2.02, 10.19, 7.3], [4.45, 14.15, 7.4], [0.47, 11.69, 8.99], [2.92, 12.64, 8.93], [0.46, 14.13, 9.83], [2.89, 10.2, 9.84], [1.97, 12.64, 11.35], [4.41, 11.71, 11.36], [1.96, 10.22, 12.24], [4.41, 14.14, 12.26], [0.51, 11.76, 13.79], [2.92, 12.69, 13.87], [0.58, 14.16, 14.62], [2.92, 10.27, 14.66], [2.04, 12.51, 16.55], [4.49, 11.63, 16.32], [2.01, 10.02, 17.04], [4.39, 14.1, 16.85], [1.98, 17.46, 6.62], [4.38, 16.58, 6.57], [2.02, 15.06, 7.3], [4.45, 19.02, 7.4], [0.47, 16.55, 8.99], [2.92, 17.51, 8.93], [0.46, 19.0, 9.83], [2.89, 15.07, 9.84], [1.97, 17.5, 11.35], [4.41, 16.58, 11.36], [1.98, 15.07, 12.25], [4.4, 19.02, 12.27], [0.5, 16.61, 13.76], [2.91, 17.54, 13.83], [0.51, 18.98, 14.73], [2.92, 15.14, 14.68], [2.04, 17.47, 16.43], [4.5, 16.56, 16.22], [1.92, 15.03, 17.14], [4.48, 18.91, 17.13], [2.42, 18.15, 29.49], [4.02, 19.42, 29.17], [1.54, 0.62, 28.85], [3.24, 1.87, 28.97], [3.18, 0.68, 27.49], [2.41, 18.15, 27.31], [2.38, 2.59, 26.94], [1.62, 0.6, 26.76], [1.58, 18.84, 25.5], [3.25, 0.62, 25.34], [0.77, 1.28, 24.93], [2.44, 2.55, 24.77], [2.4, 1.3, 23.51], [1.63, 18.81, 23.35], [4.04, -0.02, 22.92], [0.84, 1.25, 22.78], [0.81, -0.0, 21.52], [2.47, 1.27, 21.37], [2.44, 18.17, 20.9], [4.12, 19.41, 20.78], [1.65, 1.97, 19.36], [0.92, 0.01, 19.43], [3.3, 0.7, 19.12], [2.5, 18.21, 18.58], [2.42, 5.17, 29.49], [4.02, 6.44, 29.17], [1.54, 7.11, 28.85], [3.24, 8.36, 28.97], [3.18, 7.18, 27.49], [2.41, 5.16, 27.31], [2.38, 9.08, 26.94], [1.62, 7.09, 26.76], [1.58, 5.85, 25.5], [3.25, 7.12, 25.34], [0.77, 7.77, 24.93], [2.44, 9.04, 24.77], [2.4, 7.8, 23.51], [1.63, 5.82, 23.35], [4.04, 6.47, 22.91], [0.84, 7.74, 22.76], [0.81, 6.49, 21.49], [2.47, 7.76, 21.32], [2.46, 5.18, 20.92], [4.12, 6.44, 20.73], [1.65, 8.47, 19.4], [0.93, 6.48, 19.38], [3.26, 7.13, 18.92], [2.53, 5.1, 18.8], [4.85, 1.92, 29.49], [1.59, 3.19, 29.17], [3.97, 3.86, 28.85], [0.8, 5.11, 28.97], [0.75, 3.93, 27.49], [4.85, 1.92, 27.31], [4.82, 5.84, 26.94], [4.05, 3.85, 26.76], [4.01, 2.6, 25.5], [0.81, 3.87, 25.34], [3.21, 4.53, 24.93], [0.01, 5.8, 24.77], [4.84, 4.55, 23.51], [4.07, 2.57, 23.35], [1.61, 3.23, 22.92], [3.28, 4.5, 22.76], [3.25, 3.25, 21.51], [0.05, 4.52, 21.34], [0.03, 1.94, 20.96], [1.69, 3.17, 20.78], [4.12, 5.2, 19.4], [3.34, 3.19, 19.4], [0.9, 3.84, 19.01], [0.06, 1.9, 18.78], [2.42, 11.66, 29.49], [4.02, 12.93, 29.17], [1.54, 13.6, 28.85], [3.24, 14.85, 28.97], [3.18, 13.67, 27.49], [2.41, 11.65, 27.31], [2.38, 15.57, 26.94], [1.62, 13.59, 26.76], [1.58, 12.34, 25.5], [3.25, 13.61, 25.34], [0.77, 14.26, 24.93], [2.44, 15.54, 24.77], [2.4, 14.29, 23.51], [1.63, 12.31, 23.35], [4.03, 12.96, 22.91], [0.83, 14.23, 22.75], [0.78, 12.99, 21.49], [2.45, 14.26, 21.31], [2.42, 11.67, 20.94], [4.08, 12.92, 20.76], [1.6, 14.99, 19.39], [0.84, 12.99, 19.35], [3.18, 13.61, 19.07], [2.42, 11.65, 18.65], [4.85, 8.41, 29.49], [1.59, 9.68, 29.17], [3.97, 10.36, 28.85], [0.8, 11.6, 28.97], [0.75, 10.42, 27.49], [4.85, 8.41, 27.31], [4.82, 12.33, 26.94], [4.05, 10.34, 26.76], [4.01, 9.1, 25.5], [0.81, 10.36, 25.34], [3.21, 11.02, 24.93], [0.01, 12.29, 24.77], [4.84, 11.04, 23.51], [4.07, 9.07, 23.35], [1.6, 9.71, 22.92], [3.26, 10.99, 22.77], [3.22, 9.74, 21.52], [0.01, 11.01, 21.33], [4.87, 8.42, 20.94], [1.67, 9.67, 20.78], [4.0, 11.73, 19.35], [3.31, 9.75, 19.42], [0.77, 10.41, 19.12], [0.07, 8.38, 18.79], [4.85, 14.91, 29.49], [1.59, 16.18, 29.17], [3.97, 16.85, 28.85], [0.8, 18.1, 28.97], [0.75, 16.91, 27.49], [4.85, 14.9, 27.31], [4.82, 18.82, 26.94], [4.05, 16.83, 26.76], [4.01, 15.59, 25.5], [0.81, 16.85, 25.34], [3.21, 17.51, 24.93], [0.01, 18.78, 24.77], [4.84, 17.53, 23.51], [4.07, 15.56, 23.35], [1.6, 16.2, 22.9], [3.27, 17.48, 22.75], [3.22, 16.24, 21.49], [0.03, 17.51, 21.33], [4.85, 14.93, 20.9], [1.66, 16.2, 20.74], [4.06, 18.22, 19.37], [3.3, 16.26, 19.36], [0.84, 16.91, 18.95], [0.01, 14.96, 18.71]], "largest_force_eV_per_A": 0.017}, "run_times": ["structure search with the learned potential PET-MAD and D3 (224 atoms): 443 s on 16 vCPUs (AMD EPYC).", "r²SCAN+rVV10 relaxation of a slab in our DFT code, 3 runs (80 to 224 atoms): 109 to 1,011 s each on 16 vCPUs (AMD EPYC).", "r²SCAN+rVV10 single point of a slab in our DFT code, 3 runs (80 to 224 atoms): 118 to 637 s each on 16 vCPUs (AMD EPYC, Intel Xeon)."]}